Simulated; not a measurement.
{"formula": "BaGa4Se7", "space_group": "Pc", "property": "an insulator's quasiparticle gap, as photoemission measures it", "method": {"name": "a repeat of G₀W₀, starting from the crystal as relaxed in r²SCAN+rVV10", "program": "VASP 6.6.1", "settings": {"start": "r²SCAN"}, "as_run": ["G₀W₀ was repeated only on a coarser k-mesh and with the smaller bases, with no estimate of the repeat's own error. The corrections for finer meshes and for the largest basis are our DFT code's in both results, and are unchecked."], "by_quantity": ["band gap, least direct gap: G₀W₀ from r²SCAN"], "the_first_calculation_in_general": "One step of many-body perturbation theory corrects a starting functional's band edges for screened exchange and correlation. Excitons, phonons and spin–orbit coupling, which usually lower absorption edges, are left out. Started from r²SCAN it averaged 0.1 eV above 24 simple solids' measured gaps, and started from HSE06 0.3, scattering by 0.2. From r²SCAN, shallow filled d levels left gaps too narrow, by 1.4 eV in CuCl and 0.5 in ZnO, probably partly because our basis is incomplete. Our DFT code calculates the quasiparticle levels. Our own scripts extrapolate them in plane waves and k-points, interpolate the corrections onto the crystal's denser bands, and for heavy atoms may estimate spin–orbit coupling from its effect in r²SCAN."}, "notes": ["VASP repeated G₀W₀ from r²SCAN on the ground state's structure, with its own PAW files, on 2 k-points. VASP also repeated the runs that extrapolate the basis, up to a cutoff of 165 eV in the screening, on a coarse mesh. The corrections for finer meshes and higher cutoffs are our DFT code's."], "caution": "Some of these results are doubtful; see the notes after them.", "structure": {"cell": {"a": 7.648, "b": 6.523, "c": 14.711, "beta": 121.09}, "sites": [["Ba", "2a", 0, 0.1457, 0], ["Ga", "2a", 0.0737, 0.3431, 0.3194], ["Ga", "2a", 0.3287, 0.1359, 0.8219], ["Ga", "2a", 0.558, 0.3351, 0.3059], ["Ga", "2a", 0.5669, 0.4896, 0.0471], ["Se", "2a", 0.2387, 0.3928, 0.5048], ["Se", "2a", 0.2366, 0.481, 0.7373], ["Se", "2a", 0.4673, 0.0097, 0.2231], ["Se", "2a", 0.5622, 0.1339, 0.0082], ["Se", "2a", 0.7492, 0.4696, 0.7429], ["Se", "2a", 0.7826, 0.3514, 0.4929], ["Se", "2a", 0.9968, 0.0041, 0.7672]], "relaxed_in": "r²SCAN+rVV10", "starting_structure": "a measured one from the Crystallography Open Database"}, "values": {"band_gap_by_G₀W₀_from_r²SCAN_in_eV": 3.1, "least_direct_gap_by_G₀W₀_from_r²SCAN_in_eV": 3.1, "excess_of_the_least_direct_gap_over_the_band_gap_by_G₀W₀_from_r²SCAN_in_eV": 0}, "notes_on_the_results": {"notes": ["Band gap by G₀W₀: 3.10 eV with VASP's runs in place of those of our DFT code, against 3.08 from our DFT code alone.", "G₀W₀ was repeated only on a coarser k-mesh and with the smaller bases, with no estimate of the repeat's own error. The corrections for finer meshes and for the largest basis are our DFT code's in both results, and are unchecked."]}, "run_times": {"this_calculation": ["VASP, G₀W₀@r²SCAN quasiparticle energies with their ground state, 3 runs (24 atoms, 2 k-points): from 21 min (1,800 bands, 105 eV screening cutoff) to 1.9 h (3,300 bands, 165 eV screening cutoff) on 60 vCPUs, summing to 2.9 h."]}}